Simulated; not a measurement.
{"formula": "Pb4Zr3TiO12", "space_group": "I4mm", "property": "point defect", "of": {"defect": "O vacancy", "site": ["O", "8d", 0.2405, 0, 0.8204]}, "method": {"name": "r²SCAN supercell at one k-point, searched from several starting structures in PBEsol, corrected for its size, and set against HSE06's band edges", "program": "VASP 6.6.1, with our DFT code for the band edges and the permittivity, and pydefect 0.10.1 for the correction", "known_error": "Seven anion vacancies' levels were 0.6 eV from measured ones on average; formation energies were 0.5 eV off for Schottky and Frenkel pairs, nearly all in halides, and a like calculation of neutral oxygen vacancies was 0.8 eV off."}, "notes": ["The remaining notes are on the crystal's structure and ground state.", "The gap in r²SCAN is typically 20 to 30% too narrow, by our tests.", "With spin–orbit coupling a gap in r²SCAN is usually too narrow, so it needn't be nearer the real one than the gap without."], "caution": "Some of these results are doubtful; see the notes after them.", "structure": {"cell": {"a": 8.148, "c": 8.56}, "sites": [["Pb", "8c", 0.2385, 0.2385, 0], ["Zr", "2a", 0, 0, 0.2901], ["Zr", "4b", 0, 0.5, 0.2836], ["Ti", "2a", 0, 0, 0.774], ["O", "2a", 0, 0, 0.0598], ["O", "2a", 0, 0, 0.57], ["O", "4b", 0, 0.5, 0.0535], ["O", "8d", 0.2405, 0, 0.8204], ["O", "8d", 0.2511, 0, 0.3276]], "relaxed_in": "r²SCAN", "starting_structure": "an ordered model of a disordered alloy, made by putting other elements into a structure from the Materials Project or the Crystallography Open Database and relaxing it with the learned potential PET-OMat"}, "values": {"host_band_gap_eV": 3.28, "stable_charges": [2, 0], "further_charges_may_be_stable": true, "transition_levels": [{"charges": "+2/0", "above_valence_band_eV": 2.67, "below_conduction_band_eV": 0.61}], "formation_energy_with_fermi_level_at_valence_band_top_eV": {"+2": -3.07, "0": 2.27}, "formation_energy_with_fermi_level_in_mid_gap_eV": 0.21, "growth_for_these_energies": {"favours_the_defect": "most", "chemical_potentials_from_elements_at_0_K_eV": {"O": -2.5}, "in_equilibrium_with": ["the phases into which the crystal would decompose, in its place", "elemental Pb", "solid ZrO₂ from the Materials Project", "solid PbTiO₃ from the Materials Project"]}, "opposite_growth": {"chemical_potentials_from_elements_at_0_K_eV": {"O": -1.1}, "in_equilibrium_with": ["the phases into which the crystal would decompose, in its place", "O₂ gas at 1000 K and 1 bar"], "adds_to_formation_energy_eV": 1.4}}, "ground_state": {"method": "r²SCAN", "program": "our DFT code", "energy_above_hull_meV_per_atom": 40, "magnetic_order": "none"}, "notes_on_the_results": {"notes": ["The perfect crystal gains by a distortion that a defect or a carrier set off in the larger supercell, so it is probably unstable at 0 K, and these numbers are for the undistorted form.", "Charges from +2 to 0 were calculated, in a supercell of 80 atoms whose images lie 11.5 Å apart. There, at one mean-value k-point, away from Γ, VASP relaxed 36 defect structures with PBEsol, and then, with r²SCAN, the best at each charge that the defect held. A relaxation stops, often at its first step in the second functional, once it is predicted to gain under 4 meV more in the first or 8 meV in the second, and that gain is counted. One that runs out of steps may have up to 50 meV left. The size correction (after Kumagai and Oba) uses a static permittivity taken as 22 to over 200 by axis. In our DFT code's perturbation theory with r²SCAN a polar vibration is imaginary, at 60i cm⁻¹, so the crystal has no static permittivity of its own, and that vibration is taken as real and very soft. Each of three sites of O had its own search through the charges. The numbers here are for the site O4, on which the defect costs least in r²SCAN, to within 0.1 eV, in mid-gap. Of the five sites that O has, only three were calculated.", "Aligned by the mean electrostatic potential, HSE06's valence-band top lies 0.43 eV below r²SCAN's, and its conduction-band bottom 0.14 eV above r²SCAN's, whose gap is 2.70 eV with the supercell's settings. These values leave out spin–orbit coupling, which narrows the ground state's gap by 0.27 eV. Unless it is said below, a deep level stays put while those edges move, so its depth changes by that edge's shift.", "With r²SCAN, VASP also ran the states that are stable or nearly so in a larger supercell, of 160 atoms whose images lie 14.4 Å apart, but at a charge of +2, a distortion arises there by which the perfect crystal itself gains 0.27 eV. So they all keep the first cell's energies, of which that state's is less sure than usual.", "The level (+2/0) takes more than one electron at once, but there the charge +1 lies 0.01 eV higher with its electron self-trapped (and its self-interaction taken out), so near that a negative U isn't shown.", "At a charge of +2, its nearest Ti (at first 2.00 Å away) moves about 0.2 Å outwards, and its nearest Zr (at first 2.14 Å away) moves about 0.2 Å outwards. At a charge of 0, its nearest Ti (at first 2.00 Å away) moves about 0.15 Å outwards, and its nearest Zr (at first 2.14 Å away) moves about 0.2 Å outwards.", "These energies put the crystal 40 meV per atom above its competing phases of other formulas, so it is taken as level with them, which narrows the chemical potentials' range or fixes them.", "The following capture's numbers are only for information, and aren't settled, since one of its two states is never stable. At a charge of +1 the defect can capture a hole from the valence-band top, which frees 2.68 eV. The atoms then move, by 11.2 amu^½ Å in mass-weighted distance, and give 0.95 eV to phonons, so the emission peaks at 1.73 eV. Of that relaxation, 0.31 eV is the correction for the cell's size, mostly for the ions' polarisation beyond it. The motion and its forces are only those within the cell. By the forces that set off that motion, the phonons' mean energy is 53 meV, and so the Huang–Rhys factor is 18. That makes the band 0.53 eV wide at half its height in the cold, and 0.60 eV at 300 K. The two states' parabolas cross 0.79 eV up, which is the classical barrier to capture without light. Any error in HSE06's gap passes into these energies. This capture is at the level (+2/+1), 2.68 eV above the valence-band top and 0.60 eV below the conduction-band bottom. That isn't among the levels above, since the state at a charge of +1 misses being stable by 0.01 eV where it comes nearest. In that state the electron traps itself. 54% of its orbital is on one Ti, with 9% on one Pb nearby. The Ti's 5 bonds to O, of 1.80 to 2.13 Å, change by between −0.09 and +0.28 Å. The Ti moves 0.24 Å relative to those neighbours. Farther out, two Pb at 3.36 to 3.87 Å move most, by 0.42 to 0.48 Å.", "No run was made at a negative charge, since the search stops where PBEsol shows no level of the defect's own for more electrons, so such a state isn't ruled out.", "The levels on the other sites are only for information, and are from r²SCAN's energies, counted from HSE06's valence-band top. On O3 it costs 0.07 eV more in mid-gap, and has (+2/0) at 2.77 eV. On O5 it costs 0.35 eV more in mid-gap, and has (+2/0) at 2.74 eV.", "With the Fermi level at the valence-band top, the formation energy is −0.39 eV at a charge of +1. By these runs that charge is never stable.", "O₂ is taken as no richer than at 1000 K and 1 bar, and all else is at 0 K. With the Fermi level less than 1.53 eV above the valence-band top its energy is below zero, so it would form until it had pushed the Fermi level back.", "An element's sites are numbered in the order in which the structure lists them. In such a compound of Pb and Ti, HSE06's gap may be too wide as well as too narrow, and the levels' depths err with it. The edges' error also passes into the formation energies of charged states, and of those with a shallow or localised carrier.", "The remaining notes are on the crystal's structure and ground state.", "Another structure of this formula, one from the Materials Project in space group Pm, lies 9 meV per atom below the crystal."]}, "run_times": {"this_property": ["Our DFT code, r²SCAN single point (20 atoms, 32 k-points): 7 s on 4 vCPUs (AMD EPYC).", "Our DFT code, HSE06 single point with band energies (20 atoms, 32 k-points, bands at 1 k-point): 68 s on 16 vCPUs (AMD EPYC).", "Our DFT code, r²SCAN single point with band energies (20 atoms, 4×4×4 k-mesh, bands at 4 k-points): 10 s on 4 vCPUs (AMD EPYC).", "Our DFT code, r²SCAN DFPT Γ-point phonons, permittivity and Born charges with their ground state (20 atoms, 4×4×4 k-mesh, further k-points of its own for the field's response): 80 s on 16 vCPUs (AMD EPYC).", "pydefect, finite-size charge corrections, 58 runs: 2 to 9 s each on 4 vCPUs, summing to 3.1 min.", "Its runs, timed or not, include those on the perfect crystal, and any on an element, but not those behind its hull of competing phases."]}}